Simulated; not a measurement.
{"formula": "Y6C3S2", "space_group": "C2/m", "property": "magnetic ground state among collinear orders", "method": {"name": "r²SCAN", "program": "dft", "known_error": "On metals with no moment on V to Ni or in an f shell in our tests, it told rightly whether a magnet has a net moment or is an antiferromagnet in 4 of 7, gave moments to 7 of 18 that have no magnetic order, and made weak magnets' moments several times too large. Its competing phases and elements may have used any of our builds. Put on one zero, their energies agreed within 0.13 meV per atom in nine of ten, but about one magnetic run in fifty ended in another state."}, "caution": "Some of these results are doubtful; see the notes after them.", "values": {"magnetic_order": "ferromagnetic", "kind_of_order_is_decided_in_this_method": false, "net_moment_μB_per_formula_unit": 0.81, "magnetisation_T": 0.042, "spin_polarisation_at_fermi_level_percent": -32, "list_of_orders": [{"order": "parallel spins", "energy_meV_per_magnetic_atom": 0}, {"order": "no moments", "energy_meV_per_magnetic_atom": 11.4}]}, "structure": {"cell": {"a": 6.389, "b": 11.059, "c": 6.7, "beta": 108.68}, "sites": [["Y", "4i", 0.2584, 0, 0.7946], ["Y", "8j", 0.2338, 0.1697, 0.2103], ["C", "2a", 0, 0, 0], ["C", "4g", 0, 0.3317, 0], ["S", "4h", 0, 0.1659, 0.5]], "relaxed_in": "r²SCAN", "starting_structure": "a calculated one from the Alexandria database"}, "ground_state": {"method": "r²SCAN", "program": "dft", "energy_above_hull_meV_per_atom": 0}, "notes_on_the_results": {"notes": ["By their coarse meshes of k-points, the list's energies can be several meV off.", "The polarisation is averaged over about 0.1 eV, and is negative since it favours the minority spin.", "The magnetic order is undecided, since no order with opposed spins was tried. The values are for parallel spins. The pairs that S bridges at over 140° are Y–S–Y at 5.61 Å (178 to 179°). The moment lies between the atoms. DFT often gives a metal weak moments that the real one lacks, so this one's may not be real.", "This is the lowest state found from two collinear starts. The list's distances and energies, per Y, are from rougher runs with fewer k-points, on the structure relaxed from parallel spins. With the two compared states relaxed and with the full k-points, the best other state lies 8.7 meV per Y higher. Most of the moment lies outside the spheres of the atoms that count as magnetic, so these energies aren't couplings between those atoms' spins."]}}